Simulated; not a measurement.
{"formula": "Y2HgI6", "space_group": "P-31m", "property": "Bader charges", "method": {"name": "r²SCAN+rVV10, with Bader's analysis of the density", "program": "our DFT code", "known_error": "In our tests on over 100 crystals, our DFT code's and VASP's mean charges of an element differed by 0.01 e in the median, and by about 0.3 e at most, in perchlorates, where our DFT code's match a calculation with all the electrons."}, "notes": ["A Bader charge is not an oxidation state: in a salt it's usually smaller, and in an alloy it also counts how the atoms share the space.", "Our own script averages the atoms' charges, and gives any maximum of the density on a bond between two like atoms of a non-metal or metalloid to those atoms.", "The values leave out spin–orbit coupling.", "The remaining notes are on the crystal's structure and ground state.", "The gap of a halide in r²SCAN+rVV10 is typically 25 to 35% too narrow, by our tests."], "caution": "The crystal's structure or ground state is in some doubt; see the notes after the results.", "values": {"mean_charges_e": {"Y": 1.97, "Hg": -0.01, "I": -0.65}, "mean_basin_volumes_Å3": {"Y": 15.8, "Hg": 43.6, "I": 51.4}}, "structure": {"cell": {"a": 7.587, "c": 8.603}, "sites": [["Y", "2c", "1/3", "2/3", 0], ["Hg", "1b", 0, 0, 0.5], ["I", "6k", 0.3539, 0, 0.2059]], "relaxed_in": "r²SCAN+rVV10", "starting_structure": "a calculated one from the Alexandria database"}, "ground_state": {"method": "r²SCAN+rVV10", "program": "our DFT code", "energy_above_hull_meV_per_atom": 86, "magnetic_order": "none"}, "notes_on_the_results": {"notes": ["The basins leave out 11% of the cell, where the density is under 0.001 electrons per bohr³.", "The remaining notes are on the crystal's structure and ground state.", "The crystal's strongest bonds, judged by their lengths, formed layers before its relaxation, and now form a three-dimensional network."]}, "run_times": {"this_property": ["Our DFT code, r²SCAN+rVV10 single point with Bader charges (9 atoms, 5×5×5 k-mesh): 44 s on 4 vCPUs (Intel Xeon)."]}}